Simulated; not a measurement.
{"material": "amorphous Ge₁₃Te₅₂S₃₅", "family": "selector and phase-change alloys", "design": {"base": "Te", "second": "Ge", "second_percent": 13, "third": "S", "third_percent": 35, "fourth": null, "fourth_percent": 0}, "nominal_atomic_percent": {"Ge": 13.0, "S": 35.0, "Te": 52.0}, "method": "One cell of this glass, which learned potentials quenched from the melt and DFT then relaxed. One cell's values scatter about the glass's. The melts were cooled under a load, which was chosen to bring six trial glasses near their measured densities. So fast a quench leaves more disorder than a real glass has, and the composition may really crystallise or unmix. The cells were relaxed in r²SCAN+rVV10 at one k-point, without spin, first by VASP and then more tightly by our DFT code, which moved this cell's atoms by up to 1.13 Å. The density, the neighbours, the spectrum and HSE06's levels are our DFT code's, of the cells as it left them. The moduli, the formation energy and any dielectric constant are VASP's, of the cells as VASP had left them. A cell counts as relaxed if no force is over 0.15 eV/Å. A learned potential proposes how the ions follow a strain or a field, and directions in which it slides are pinned. That can leave one cell's modulus a fifth too high. The moduli are Voigt's averages, an upper bound. Neighbours are counted within 0.4 Å of the sum of their covalent radii but not across four-membered rings, and their means are over the atoms. The mean bond length averages each kind of bond's median. The formation energy is from the elements' crystals and molecules, whose runs had their own cutoff and k-meshes, with no correction. The electrons' responses are plain r²SCAN's. The spectrum is our DFT code's, of independent electrons on a 2×2×2 mesh, with the empty bands raised by HSE06's shift. Tauc's line is fitted where α is 100,000 to 400,000 per cm. The index is at 1550 nm, from that spectrum alone. The index leaves out the defects' absorption, below the Tauc gap or under 0.25 eV in r²SCAN. From that cut up to the foot of the range of Tauc's fit, or to 0.2 eV above the cut if that is higher, ε₂ is capped by a curve of Tauc's form, (1 − cut/E)², which is scaled to meet the spectrum there, so that ε₂ falls to zero with no step. That shape is a choice. The cut, and the share of ε₂ that the cap keeps, are the whole glass's. A nearly gapless cell's index can be a fifth from the others'.", "check_against_measurements": {"summary": "Against measurements on chalcogenide films and glasses, this method's mean error, and its root-mean-square error in a change, were: density 3% low and 4% (32 cases, and 1 with no value); Young's modulus 14% low and 20% (32 cases); index 7% high and 11% (18 cases); dielectric constant κ 4% high and 24% (8 cases, and 2 with no value); Tauc gap 22% low and 29% (27 cases). Over amorphous materials of all sorts, they were 1% high and 2% for 50 bond lengths, and 1% high and 13% for 53 coordination numbers. Between like materials the Tauc gap did no better than predicting no change. There were too few cases to judge dielectric constant κ. No formation energy or thermal conductivity was compared. The check didn't have the cap on the spectrum, or our DFT code's relaxation, spectra and levels, so the errors with those are untested.", "properties": {"density": {"bar": "met", "least_change_taken_as_resolved": "10%"}, "Young's modulus": {"bar": "missed, with an error in a change of 20%, against a bar of 13% and 44% for predicting no change", "least_change_taken_as_resolved": "22%"}, "refractive index": {"bar": "missed, with an error in a change of 11%, against a bar of 3.5% and 22% for predicting no change", "least_change_taken_as_resolved": "13%"}, "mean bond length": {"bar": "missed, with an error in a change of 2.7% among films, against a bar of 2% and 22% for predicting no change", "least_change_taken_as_resolved": "4%"}, "mean coordination number": {"bar": "missed, with an error in a change of 13% (15% among films), against a bar of 10% and 69% for predicting no change", "least_change_taken_as_resolved": "17%"}}, "failed": {"Tauc gap, between like materials": "an error in a change of 29%, against a bar of 9% and 24% for predicting no change"}}, "atoms_in_the_cell": {"Ge": 13, "S": 35, "Te": 52}, "density_g_per_cm3": 4.511, "youngs_modulus_gpa": null, "mean_coordination": 2.32, "mean_bond_length_angstrom": 2.507, "formation_energy_ev_per_atom": -0.026, "refractive_index": 3.317, "tauc_gap_ev": 0.97, "bulk_modulus_gpa": null, "shear_modulus_gpa": null, "hse06_gap_between_levels_at_gamma_ev": null, "failures": ["It gave no response to a field. As VASP had left it, its gap in r²SCAN is under 0.25 eV, which is too narrow for a finite field."], "structure_from_the_learned_potential": {"cubic_cell_side_angstrom": 14.597, "positions_angstrom": {"Ge": [[4.453, 12.02, 10.264], [0.509, 9.534, 5.218], [7.102, 8.301, 10.435], [1.061, 11.899, 10.966], [12.946, 4.285, 5.371], [11.965, 1.525, 7.043], [10.324, 4.956, 11.621], [2.176, 7.968, 2.556], [12.781, 4.657, 13.766], [2.243, 10.819, 7.862], [6.806, 8.048, 7.516], [14.43, 6.646, 3.452], [11.263, 4.61, 8.237]], "S": [[13.022, 4.967, 3.255], [11.598, 3.319, 12.417], [0.685, 9.701, 11.275], [9.209, 8.197, 11.038], [5.694, 8.667, 12.151], [14.317, 3.313, 0.104], [13.408, 8.197, 4.705], [2.934, 12.064, 6.112], [0.348, 3.788, 6.123], [1.446, 8.851, 7.132], [7.026, 9.856, 8.823], [2.995, 12.499, 11.892], [3.811, 8.069, 1.14], [11.96, 5.905, 6.566], [9.209, 3.9, 7.75], [3.225, 2.698, 3.611], [3.451, 1.625, 11.913], [13.714, 0.206, 6.628], [6.624, 6.519, 9.16], [6.37, 11.919, 11.22], [11.482, 2.623, 5.145], [2.054, 9.911, 3.659], [4.166, 13.727, 8.848], [0.289, 7.435, 1.439], [1.948, 6.337, 4.125], [10.296, 0.307, 7.801], [11.422, 5.981, 9.946], [8.303, 4.143, 11.177], [14.198, 11.544, 5.69], [5.898, 13.288, 1.519], [12.617, 2.925, 8.662], [0.749, 12.189, 8.786], [14.119, 6.022, 12.716], [3.784, 10.103, 9.261], [11.366, 5.669, 0.531]], "Te": [[5.252, 11.556, 5.792], [14.33, 13.947, 11.869], [1.847, 9.173, 13.403], [0.518, 1.491, 5.065], [5.927, 6.456, 13.148], [6.541, 2.77, 5.842], [9.571, 10.577, 14.396], [5.954, 3.039, 0.329], [9.626, 10.915, 11.206], [0.584, 4.062, 11.304], [8.734, 0.682, 5.312], [7.656, 5.316, 1.251], [13.508, 11.063, 1.663], [0.577, 5.86, 9.214], [6.979, 14.487, 12.282], [8.573, 1.88, 13.625], [8.428, 12.052, 3.91], [0.51, 13.425, 3.444], [12.318, 10.167, 11.087], [9.532, 3.583, 2.264], [12.088, 9.401, 14.549], [10.208, 13.735, 11.576], [9.03, 8.376, 6.277], [10.777, 13.423, 4.117], [6.127, 13.65, 7.482], [9.107, 9.728, 2.555], [1.464, 1.822, 9.394], [4.62, 3.63, 11.443], [4.831, 7.808, 5.908], [12.355, 14.052, 9.888], [4.52, 0.8, 4.299], [10.027, 6.905, 13.317], [1.371, 0.279, 1.285], [12.29, 9.164, 8.526], [7.523, 1.742, 2.997], [11.967, 11.128, 6.6], [4.672, 0.481, 13.78], [9.038, 2.341, 9.576], [3.183, 2.938, 7.638], [8.855, 6.083, 4.828], [6.053, 11.325, 0.101], [1.172, 11.503, 0.09], [11.987, 14.469, 14.203], [6.219, 9.216, 1.972], [5.885, 2.403, 8.605], [6.262, 6.43, 3.798], [13.246, 1.631, 1.458], [3.401, 3.796, 1.265], [3.546, 13.239, 2.503], [9.536, 0.018, 0.877], [3.265, 5.529, 13.014], [3.146, 5.71, 8.488]]}}, "structure_relaxed_by_dft": {"cubic_cell_side_angstrom": 14.741, "positions_angstrom": {"Ge": [[4.519, 12.029, 10.301], [0.431, 9.685, 5.284], [7.034, 8.344, 10.379], [1.038, 12.01, 11.093], [13.182, 4.227, 5.391], [12.294, 1.481, 7.125], [10.226, 5.02, 11.619], [2.218, 8.083, 2.667], [12.752, 4.925, 13.879], [2.127, 10.966, 7.945], [6.885, 7.736, 7.47], [14.592, 6.759, 3.512], [11.411, 4.576, 8.267]], "S": [[13.242, 5.034, 3.313], [11.519, 3.524, 12.639], [0.617, 9.811, 11.401], [9.193, 8.422, 10.954], [5.688, 8.667, 12.148], [14.327, 3.596, 0.035], [13.515, 8.315, 4.712], [2.762, 12.31, 6.223], [0.481, 3.782, 6.198], [1.401, 8.987, 7.162], [7.015, 9.695, 8.601], [3.028, 12.599, 11.881], [3.86, 8.035, 1.22], [12.176, 5.83, 6.575], [9.439, 3.728, 7.71], [3.322, 2.796, 3.856], [3.472, 1.448, 12.074], [14.14, 0.25, 6.962], [6.667, 6.418, 9.3], [6.377, 11.678, 11.285], [11.88, 2.447, 5.123], [2.034, 10.048, 3.73], [4.383, 13.821, 8.946], [0.354, 7.56, 1.495], [1.952, 6.441, 4.213], [10.651, 0.22, 7.835], [11.4, 6.006, 9.947], [8.36, 3.963, 11.072], [14.243, 11.674, 5.733], [5.886, 13.172, 1.584], [12.868, 2.982, 8.688], [0.608, 12.272, 8.922], [13.898, 6.407, 12.83], [3.758, 10.206, 9.204], [11.387, 5.824, 0.696]], "Te": [[4.983, 11.607, 5.753], [14.463, 13.926, 12.245], [1.903, 9.173, 13.369], [0.915, 1.535, 5.472], [5.982, 6.45, 13.137], [6.673, 3.008, 6.113], [9.497, 10.852, 0.055], [5.874, 2.822, 0.444], [9.669, 11.401, 11.246], [0.389, 4.421, 11.3], [8.873, 0.527, 5.381], [7.768, 5.044, 0.935], [14.125, 11.052, 1.746], [0.53, 6.376, 9.399], [7.05, 14.509, 12.528], [8.498, 1.827, 13.73], [8.504, 11.795, 4.175], [0.074, 13.604, 2.979], [12.255, 10.421, 11.12], [10.282, 3.817, 1.546], [12.251, 10.359, 14.463], [10.408, 14.059, 11.726], [9.132, 7.939, 6.208], [10.653, 13.519, 4.06], [6.203, 13.548, 7.438], [9.195, 9.631, 2.603], [1.693, 2.457, 9.514], [4.697, 3.477, 11.798], [4.947, 7.011, 5.947], [12.647, 14.355, 10.189], [4.892, 1.29, 4.688], [9.584, 7.19, 12.999], [1.873, 0.081, 1.365], [12.119, 9.269, 8.582], [7.452, 1.43, 3.076], [12.008, 11.152, 6.642], [4.657, 0.235, 13.892], [9.303, 2.154, 9.561], [3.371, 4.002, 8.002], [8.902, 5.755, 4.61], [5.96, 11.188, 0.1], [1.656, 11.431, 0.064], [12.146, 0.2, 0.015], [6.142, 9.048, 1.932], [5.804, 2.794, 8.725], [6.354, 6.161, 3.582], [13.282, 2.132, 1.622], [3.474, 4.057, 1.203], [3.841, 13.287, 2.828], [9.523, 0.283, 1.125], [3.3, 5.384, 13.324], [3.244, 6.493, 9.396]]}}, "structure_as_vasp_had_left_it": {"cubic_cell_side_angstrom": 14.698, "positions_angstrom": {"Ge": [[4.5, 12.008, 10.357], [0.534, 9.603, 5.25], [7.108, 8.349, 10.539], [1.082, 11.959, 11.013], [13.014, 4.364, 5.45], [12.017, 1.571, 7.094], [10.476, 5.09, 11.782], [2.13, 8.005, 2.544], [12.886, 4.774, 13.986], [2.258, 10.837, 7.922], [6.867, 7.994, 7.592], [14.435, 6.751, 3.458], [11.398, 4.703, 8.349]], "S": [[12.997, 5.081, 3.333], [11.697, 3.432, 12.626], [0.596, 9.797, 11.432], [9.218, 8.308, 11.164], [5.645, 8.663, 12.232], [14.419, 3.44, 0.244], [13.475, 8.336, 4.735], [2.991, 12.064, 6.162], [0.327, 3.804, 6.154], [1.437, 8.878, 7.17], [7.037, 9.845, 8.855], [3.006, 12.562, 11.943], [3.773, 8.015, 1.114], [12.133, 6.007, 6.695], [9.31, 4.081, 7.871], [3.282, 2.758, 3.619], [3.583, 1.39, 12.027], [13.808, 0.274, 6.697], [6.661, 6.531, 9.286], [6.372, 11.836, 11.398], [11.527, 2.706, 5.225], [2.082, 9.944, 3.665], [4.289, 13.746, 8.946], [0.204, 7.55, 1.441], [1.854, 6.357, 4.102], [10.332, 0.333, 7.798], [11.593, 6.065, 10.08], [8.434, 4.29, 11.331], [14.426, 11.648, 5.768], [6.005, 13.198, 1.587], [12.675, 2.948, 8.748], [0.756, 12.228, 8.834], [14.296, 6.062, 12.881], [3.758, 10.101, 9.361], [11.473, 5.847, 0.593]], "Te": [[5.284, 11.469, 5.933], [14.435, 14.025, 11.896], [1.824, 9.291, 13.5], [0.459, 1.528, 5.074], [5.862, 6.416, 13.119], [6.775, 2.877, 5.826], [9.506, 10.71, 14.458], [5.918, 3.005, 0.382], [9.637, 11.104, 11.276], [0.552, 4.116, 11.447], [8.803, 0.708, 5.376], [7.673, 5.286, 1.058], [13.566, 11.312, 1.601], [0.576, 5.853, 9.288], [7.143, 14.554, 12.46], [8.684, 1.829, 13.757], [8.454, 12.153, 4.003], [0.559, 13.526, 3.491], [12.308, 10.316, 11.184], [9.602, 3.658, 2.246], [12.142, 9.713, 14.513], [10.345, 13.89, 11.611], [9.072, 8.402, 6.311], [10.864, 13.386, 3.985], [6.18, 13.657, 7.498], [9.001, 9.847, 2.506], [1.548, 1.833, 9.505], [4.742, 3.436, 11.576], [4.926, 7.555, 5.957], [12.485, 14.123, 9.902], [4.629, 0.904, 4.202], [10.153, 7.095, 13.416], [1.446, 0.364, 1.401], [12.186, 9.356, 8.558], [7.804, 1.542, 2.844], [12.165, 11.332, 6.685], [4.788, 0.307, 13.914], [9.045, 2.543, 9.698], [3.102, 2.96, 7.6], [8.931, 6.28, 4.608], [5.983, 11.313, 0.075], [1.222, 11.621, 0.138], [12.204, 0.012, 14.288], [6.103, 9.146, 1.917], [5.878, 2.586, 8.453], [6.291, 6.378, 3.689], [13.396, 1.677, 1.544], [3.415, 3.802, 1.27], [3.621, 13.332, 2.587], [9.688, 14.636, 0.93], [3.195, 5.41, 12.847], [3.157, 5.646, 8.629]]}}, "notes_on_the_results": {"why_null": "Values of hse06_gap_between_levels_at_gamma_ev, youngs_modulus_gpa, bulk_modulus_gpa and shear_modulus_gpa that aren't known to be sound are left out."}, "run_times": ["melt and quench on a learned NEP in LAMMPS, and an anneal on PET-MAD-S 1.6, 6 runs (100 atoms): 1,082 to 1,333 s each on 4 vCPUs (AMD EPYC).", "r²SCAN+rVV10 relaxation in our DFT code, 6 runs (100 atoms): 82 to 361 s each on 8 vCPUs (AMD EPYC, Intel Xeon).", "r²SCAN optical spectrum and HSE06 levels in our DFT code, 6 runs (100 atoms): 94 to 155 s each on 16 vCPUs (AMD EPYC, Intel Xeon)."]}